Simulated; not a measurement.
{"formula": "Sc5Si3", "space_group": "P6_3/mcm", "property": "relaxed structure and ground state", "method": {"name": "r²SCAN0", "program": "dft", "in_general": "The crystal is relaxed with density functional theory in a plane-wave PAW code, using r²SCAN0, a hybrid of r²SCAN with a quarter of exact exchange, with spin. DFT starts from a learned potential's guess (PET-MAD or PET-OMat) where that lies near the starting structure, and from the starting structure too where the guess goes far. A few collinear magnetic orders are tried wherever a moment survives, and the relaxation keeps the starting symmetry unless such an order lowers it. All this is at 0 K, for perfectly ordered crystals, without zero-point energy, spin–orbit coupling, a Hubbard U or long-range dispersion forces. Here r²SCAN relaxes each crystal first and searches its magnetic orders. r²SCAN0 then relaxes it again on a coarser k-mesh, and its energy is corrected to the usual mesh by the change that r²SCAN shows between the two. In HSE06, where we tested it, that leaves an error of about 2 meV per atom in an insulator, and up to 20 in a metal. Where both functionals give a crystal no moments and a gap of over 0.15 eV, and r²SCAN shows that the coarser mesh displaces its structure, that is corrected in the same way."}, "notes": ["r²SCAN0 began from r²SCAN's result, and ran on a coarser k-mesh. Its energy is corrected to the usual mesh by the change that r²SCAN shows between the two, which in a metal leaves it uncertain by 5 to 20 meV per atom."], "values": {"volume_Å3_per_atom": 19.5, "density_g_per_cm3": 3.29, "formation_energy_eV_per_atom": -0.832, "band_gap_eV": 0.0, "magnetic_order": "none"}, "structure": {"cell": {"a": 7.867, "c": 5.821}, "sites": [["Sc", "4d", "1/3", "2/3", 0], ["Sc", "6g", 0.241, 0, 0.25], ["Si", "6g", 0.6059, 0, 0.25]], "relaxed_in": "r²SCAN0", "starting_structure": "a calculated one from the Materials Project", "before_relaxation": {"space_group": "P6_3/mcm", "cell": {"a": 7.895, "c": 5.845}, "sites": [["Sc", "4d", "1/3", "2/3", 0], ["Sc", "6g", 0.2415, 0, 0.25], ["Si", "6g", 0.6053, 0, 0.25]]}}, "notes_on_the_results": {"notes": ["Relaxed Sc₅Si₃: space group P6_3/mcm, 16 atoms in the primitive cell, 19.50 Å³ per atom, 3.29 g/cm³", "Neighbours: Sc1 has 6 Si at 2.82 Å and 8 Sc (2 at 2.91 and 6 at 3.38 Å). Sc2 has 5 Si (2 at 2.71, 1 at 2.87 and 2 at 3.15 Å) and 10 Sc (2 at 3.28, 4 at 3.38 and 4 at 3.47 Å). Si has 9 Sc at 2.71 to 3.15 Å. The shortest Si–Si distance is 3.35 Å.", "Formation energy: −0.832 eV per atom, from hcp Sc (space group P6_3/mmc, ferromagnetic in the lowest state that our search found in r²SCAN0, unlike the real metal) and Si (space group Fd-3m).", "Magnetism: no moments. No lower state with moments came from a search in r²SCAN.", "r²SCAN had relaxed the crystal to 19.65 Å³ per atom.", "Band gap (r²SCAN0): none, so it is a metal."]}, "run_times": {"this_calculation": ["r²SCAN single point, 8 runs (16 atoms): from 6 s (80 k-points) to 27 s (150 k-points, spin-polarised, light settings) on 4 vCPUs (AMD EPYC), summing to 1.9 min.", "r²SCAN single point, 7 runs: from 7 s (16 atoms, 441 k-points) to 37 s (32 atoms, 108 k-points, spin-polarised, light settings) on 16 vCPUs (AMD EPYC), summing to 2.0 min.", "r²SCAN relaxation (16 atoms, 175 k-points, 3 steps): 6 s on 16 vCPUs (AMD EPYC).", "r²SCAN0 relaxation (16 atoms, 80 k-points, 5 steps): 6.7 min on 16 vCPUs (Intel Xeon).", "Together these used 2.5 vCPU-hours."]}}